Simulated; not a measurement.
{"formula": "TlPaGeO5", "space_group": "C2/c", "property": "band gap", "method": {"name": "HSE06, without phonons or spin–orbit coupling, but for the values that name the coupling", "program": "dft", "known_error": "In our three tests on gaps that end in an empty f level, HSE06 without spin–orbit coupling lay 0 to 1.1 eV above the measured optical gap."}, "notes": ["The change that spin–orbit coupling makes to the gap is from HSE06 made self-consistent with it.", "The remaining notes are on the crystal's structure and ground state.", "Few compounds of Pa have been made, so a missing competing phase is likelier than usual."], "structure": {"cell": {"a": 7.478, "b": 9.871, "c": 8.106, "beta": 115.86}, "sites": [["Tl", "4e", 0, 0.3319, 0.25], ["Pa", "4a", 0, 0, 0], ["Ge", "4e", 0, 0.688, 0.25], ["O", "4e", 0, 0.0617, 0.25], ["O", "8f", 0.0809, 0.2063, 0.6195], ["O", "8f", 0.1956, 0.4187, 0.8919]], "relaxed_in": "r²SCAN", "starting_structure": "a calculated one from the Alexandria database"}, "values": {"band_gap_eV": 4.14, "gap_type": "direct", "valence_top_at": "Γ", "conduction_bottom_at": "Γ", "least_direct_gap_eV": 4.14, "band_gap_with_spin_orbit_eV": 4.01, "least_direct_gap_with_spin_orbit_eV": 4.01}, "ground_state": {"method": "r²SCAN", "program": "dft", "energy_above_hull_meV_per_atom": 25, "band_gap_eV": 2.88, "band_gap_with_spin_orbit_eV": 2.76, "magnetic_order": "none"}, "run_times": {"this_property": ["HSE06 single point with band energies (16 atoms, 45 k-points, bands at 7 k-points): 2.1 min on 16 vCPUs (Intel Xeon).", "HSE06 single point (16 atoms, 18 k-points): 24 s on 16 vCPUs (Intel Xeon).", "HSE06+SOC single point (16 atoms, 18 k-points): 2.8 min on 16 vCPUs (Intel Xeon).", "Together these used 85 vCPU-minutes."]}}